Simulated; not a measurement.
{"formula": "TiTe2", "space_group": "P-3m1", "property": "relaxed structure and ground state", "method": {"name": "BLYP", "program": "dft", "in_general": "The crystal is relaxed with density functional theory in a plane-wave PAW code, using BLYP, a GGA functional, with spin. DFT starts from a learned potential's guess (PET-MAD or PET-OMat) where that lies near the starting structure, and from the starting structure too where the guess goes far. A few collinear magnetic orders are tried wherever a moment survives, and the relaxation keeps the starting symmetry unless such an order lowers it. All this is at 0 K, for perfectly ordered crystals, without zero-point energy, spin–orbit coupling, a Hubbard U or long-range dispersion forces."}, "caution": "Some of these results are doubtful; see the notes after them.", "structure": {"cell": {"a": 3.905, "c": 13.143}, "sites": [["Ti", "1a", 0, 0, 0], ["Te", "2d", "1/3", "2/3", 0.13]], "relaxed_in": "BLYP", "starting_structure": "a measured one from the Crystallography Open Database", "before_relaxation": {"space_group": "P-3m1", "cell": {"a": 3.777, "c": 6.498}, "sites": [["Ti", "1a", 0, 0, 0], ["Te", "2d", "1/3", "2/3", 0.2628]]}}, "values": {"volume_Å3_per_atom": 57.85, "density_g_per_cm3": 2.9, "formation_energy_eV_per_atom": -0.724, "band_gap_eV": 0.0, "magnetic_order": "none"}, "measured": ["The calculation began from the structure of COD 1008063 (Arnaud and Chevreton, Journal of Solid State Chemistry, 1981, doi:10.1016/0022-4596(81)90336-4)."], "notes_on_the_results": {"notes": ["Relaxed TiTe₂: space group P-3m1, 3 atoms in the primitive cell, 57.85 Å³ per atom, 2.90 g/cm³", "Neighbours: Ti has 6 Te at 2.83 Å [TiTe₆ octahedron]. Te has 3 Ti at 2.83 Å. The shortest Ti–Ti distance is 3.90 Å.", "The strongest bonds, judged by their lengths, form layers.", "DFT ends in this structure from a learned potential's guess, which lay near the starting structure.", "Formation energy: −0.724 eV per atom, from hcp Ti (space group P6_3/mmc) and trigonal Te (space group P3_121).", "Magnetism: no moments. No lower state came from starting with parallel spins.", "Band gap (BLYP): none, so it is a metal. The density of states at the Fermi level, averaged over about 0.1 eV, is 0.47 per eV per atom."], "on_the_method": {"caveats": ["Its layers, chains or molecules are all but unbound in this functional, so its volume probably depends on where the relaxation stopped."]}}, "run_times": {"this_calculation": ["BLYP single point, 4 runs (3 atoms): from 5 s (225 k-points, light settings) to 9 s (225 k-points, spin-polarised, light settings) on 4 vCPUs, summing to 26 s.", "BLYP relaxation, unconverged (3 atoms, 576 k-points, 30 steps): 48 s on 4 vCPUs (Intel Xeon).", "BLYP relaxation (3 atoms, 300 k-points, cell with vacuum, 4 steps): 13 s on 4 vCPUs (AMD EPYC).", "BLYP relaxation (3 atoms, 1,734 k-points, cell with vacuum, 15 steps): 25 s on 16 vCPUs (AMD EPYC).", "BLYP single point with band energies (3 atoms, 300 k-points, bands at 178 k-points, cell with vacuum): 12 s on 4 vCPUs (Intel Xeon).", "Together these used 13 vCPU-minutes."]}}